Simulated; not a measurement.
{"formula": "Lu3ScO6", "space_group": "R-3", "property": "point defect", "of": {"defect": "F on O's site", "site": ["O", "18f", 0.0258, 0.2112, 0.4024]}, "method": {"name": "HSE06 supercell at one k-point, with the atoms held where r²SCAN left them after a search in PBEsol, and corrected for its size", "program": "VASP 6.6.1, with our DFT code for the band gap and the permittivities, and pydefect 0.10.1 for the correction"}, "notes": ["Charges from +1 to −1 were calculated, in a supercell of 80 atoms whose images lie 10.8 Å apart. There, at one mean-value k-point, away from Γ, VASP relaxed twelve defect structures with PBEsol, and then, with r²SCAN, the best at each charge that the defect held. A relaxation stops, often at its first step in the second functional, once it is predicted to gain under 4 meV more in the first or 8 meV in the second, and that gain is counted. One that runs out of steps may have up to 50 meV left. The size correction (after Kumagai and Oba) uses a static permittivity of 11.4 to 13.1 by axis. Of two sites it is on the one that is lowest at a charge of +1, by 0.04 eV in PBEsol. Its other charges were started only there, and on another site its levels may differ.", "Only the nearest neighbours are listed, so longer bonds may be left out.", "The remaining notes are on the crystal's structure and ground state.", "The gap in r²SCAN is typically 20 to 30% too narrow, by our tests."], "caution": "Some of these results are doubtful; see the notes after them.", "values": {"host_band_gap_eV": 5.95, "stable_charges": null, "transition_levels": [{"charges": "+1/0", "above_valence_band_eV": null, "below_conduction_band_eV": null}, {"charges": "0/-1", "above_valence_band_eV": null, "below_conduction_band_eV": null}]}, "structure": {"cell": {"a": 9.266, "c": 10.786}, "sites": [["Lu", "18f", 0.0411, 0.2666, 0.2062], ["Sc", "3a", 0, 0, 0], ["Sc", "3b", 0, 0, 0.5], ["O", "18f", 0.0258, 0.2112, 0.4024], ["O", "18f", 0.0279, 0.1865, 0.8771]], "relaxed_in": "r²SCAN", "starting_structure": "a guess, made by putting other elements into another crystal's structure, and relaxing or resizing it with learned potentials"}, "ground_state": {"method": "r²SCAN", "program": "our DFT code", "energy_above_hull_meV_per_atom": 0, "magnetic_order": "none"}, "notes_on_the_results": {"notes": ["VASP then ran HSE06 on four of the defect's structures and on the perfect cell, with the atoms held. Those are the states that were stable in r²SCAN or might become so, and the hybrid hasn't tested any other charge. The valence-band top is the perfect cell's highest level, moved by r²SCAN's step from its k-point to the true top, and the gap of 6.0 eV is HSE06's by our DFT code.", "As the Fermi level rises through the gap, the defect's charge seems to go from +1 to 0, then −1. (+1/0) isn't settled: at a charge of 0, the study in r²SCAN, with self-interaction taken out, traps its electron, and the hybrid binds it less than that study does, and by under 0.6 eV if at all, on a structure from that study. Whatever that state's energy, the charges +1 and −1 cross 5.58 eV above the valence-band top and 0.37 eV below the conduction-band bottom, so the donor level is at least that deep. (0/−1) isn't settled: at a charge of 0, the study in r²SCAN, with self-interaction taken out, traps its electron, and the hybrid binds it less than that study does, and by under 0.6 eV if at all, on a structure from that study. The charge of −1 may not be stable at all, since the state at a charge of 0 may lie lower.", "Counting from the valence-band top, the study from r²SCAN's energies, in the same gap, has (+1/0) at 5.11 eV; (0/−1) unsettled at 5.85 eV. That study's energy at a charge of 0 isn't plain r²SCAN's, whose self-interaction tends to spread a carrier. The trapped electron's energy is taken from its orbital, as calculated in the same structure without that carrier.", "At a charge of +1, it has 3 Lu at 2.26 to 2.44 Å and 1 Sc at 2.29 Å, where O had 1 Sc at 2.13 Å and 3 Lu at 2.16 to 2.29 Å. At a charge of −1, it has 3 Lu at 2.23 to 2.42 Å and 1 Sc at 2.50 Å, where O had 1 Sc at 2.13 Å and 3 Lu at 2.16 to 2.29 Å.", "With self-interaction taken out, the study in r²SCAN traps an electron 0.85 eV from the conduction-band bottom, at a charge of 0. Methods can differ by half an eV or more on such a carrier, even on one structure.", "These further numbers aren't settled. A state at a charge of 0 isn't counted, since a carrier is bound less than in r²SCAN with its self-interaction taken out. If it is counted, then by HSE06's own states, at +1, 0 and −1, (+1/0) lies 0.39 eV below the conduction-band bottom, and (0/−1) lies 0.36 eV below the conduction-band bottom.", "HSE06 often makes so wide a gap too narrow, by a few tenths of an eV or, in the widest, by over 2 eV, so levels may lie further from one edge or both than is given, and one just inside the true gap may be missed."], "on_the_method": {"known_error": "Twenty donors' levels were 0.13 eV from measured ones on average, but the eight deeper than 0.1 eV were 0.3 off and the worst 1.2."}}, "run_times": {"this_property": ["Our DFT code, r²SCAN single point (20 atoms, 54 k-points): 12 s on 4 vCPUs (AMD EPYC).", "Our DFT code, HSE06 single point (20 atoms, 3×3×3 k-mesh): 44 s on 16 vCPUs (AMD EPYC).", "Our DFT code, r²SCAN single point with band energies (20 atoms, 81 k-points, bands at 4 k-points): 15 s on 4 vCPUs (AMD EPYC).", "Our DFT code, r²SCAN DFPT Γ-point phonons, permittivity and Born charges with their ground state (20 atoms, 54 k-points, further k-points of its own for the field's response): 61 s on 16 vCPUs (AMD EPYC).", "pydefect, finite-size charge corrections, 18 runs: 2 to 3 s each on 4 vCPUs, summing to 42 s.", "Its runs, timed or not, include those on the perfect crystal, and the semilocal search for the defect's structures."]}}